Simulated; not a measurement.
{"formula": "InGa2Sb3", "space_group": "Cc", "property": "point defect", "of": {"defect": "Sn on In's site"}, "method": {"name": "HSE06 supercell at one k-point, with the atoms held where r²SCAN+rVV10 left them after a search in PBEsol, and corrected for its size", "program": "VASP 6.6.1, with our DFT code for the band gap and the permittivities, and pydefect 0.10.1 for the correction", "known_error": "Twenty donors' levels were 0.13 eV from measured ones on average, but the eight deeper than 0.1 eV were 0.3 off and the worst 1.2."}, "notes": ["A shallow level's depth isn't the hybrid's own, since the model takes its mass and permittivity from the study in r²SCAN.", "The remaining notes are on the crystal's structure and ground state.", "The ground state's two gaps alone don't show whether spin–orbit coupling has inverted the bands.", "With spin–orbit coupling a gap in r²SCAN+rVV10 is usually too narrow, unless the bands are inverted, so it needn't be nearer the real one than the gap without."], "caution": "Some of these results are doubtful; see the notes after them.", "values": {"host_band_gap_eV": 0.64, "stable_charges": [1, 0], "transition_levels": [{"charges": "+1/0", "above_valence_band_eV": 0.64, "below_conduction_band_eV": 0.0, "kind": "shallow donor"}]}, "structure": {"cell": {"a": 7.64, "b": 13.249, "c": 7.629, "beta": 109.3}, "sites": [["In", "4a", 0, 0.0855, 0], ["Ga", "4a", 0.0002, 0.4168, -0.0002], ["Ga", "4a", 0.4995, 0.246, 0.9993], ["Sb", "4a", 0.3652, 0.4079, 0.1119], ["Sb", "4a", 0.3684, 0.2412, 0.6294], ["Sb", "4a", 0.3898, 0.0817, 0.1312]], "relaxed_in": "r²SCAN+rVV10", "starting_structure": "a calculated one from the Alexandria database"}, "ground_state": {"method": "r²SCAN+rVV10", "program": "our DFT code", "energy_above_hull_meV_per_atom": 7, "magnetic_order": "none"}, "notes_on_the_results": {"notes": ["Charges from +1 to −1 were calculated, in a supercell of 48 atoms whose images lie 11.7 Å apart. There, at one mean-value k-point, away from Γ, VASP relaxed ten defect structures with PBEsol, and then, with r²SCAN+rVV10, the best at each charge that the defect held. A relaxation stops, often at its first step in the second functional, once it is predicted to gain under 4 meV more in the first or 8 meV in the second, and that gain is counted. One that runs out of steps may have up to 50 meV left. The size correction (after Kumagai and Oba) uses a static permittivity of 14.4 to 15.1 by axis, from our DFT code's perturbation theory with r²SCAN. That functional gives this crystal a direct gap of only 0.32 eV, so the permittivity is a rough one, from a coarse k-mesh that avoids the points of high symmetry.", "VASP then ran HSE06 on two of the defect's structures and on the perfect cell, with the atoms held. Those are the states that were stable in r²SCAN or might become so, and the hybrid hasn't tested any other charge. The valence-band top is the perfect cell's highest level, moved by r²SCAN's step from its k-point to the true top, and the gap of 0.6 eV is HSE06's by our DFT code. These values leave out spin–orbit coupling, which narrows the ground state's gap by 0.22 eV.", "As the Fermi level rises through the gap, the defect's charge goes from +1 to 0. (+1/0) is shallow: no deeper state of its electron was found, and a hydrogen-like model with a calculated band mass of 0.052 free-electron masses binds it by under 0.01 eV. No negative state was found to be stable in the gap.", "Counting from the valence-band top, the study from r²SCAN+rVV10's energies, in the same gap, has (+1/0) shallow, under 0.01 eV from the conduction-band bottom by a hydrogen-like model.", "At a charge of +1, it has 4 Sb at 2.83 Å, where In had 4 Sb at 2.81 Å.", "With so narrow a gap in r²SCAN the bands are far from parabolic, so the band mass is rough, and so is a shallow level's depth. Only the nearest neighbours are listed, so longer bonds may be left out.", "The remaining notes are on the crystal's structure and ground state.", "In r²SCAN+rVV10, a gap as narrow as this crystal's is often half the real one, or less."]}, "run_times": {"this_property": ["Our DFT code, r²SCAN single point, 2 runs (12 atoms): 6 s (3×3×3 k-mesh) and 38 s (5×5×5 k-mesh) on 4 vCPUs.", "Our DFT code, r²SCAN single point with band energies, 4 runs (12 atoms, 4×4×4 k-mesh): from 13 s (bands at 4 k-points) to 68 s (bands at 94 k-points) on 4 vCPUs, summing to 1.9 min.", "Our DFT code, HSE06 single point with band energies (12 atoms, 36 k-points, bands at 1 k-point): 3.6 min on 16 vCPUs (Intel Xeon).", "Our DFT code, r²SCAN DFPT permittivity and Born charges with their ground state (12 atoms, 3×3×3 k-mesh): 8.5 min on 4 vCPUs (AMD EPYC 9R45).", "Our DFT code, r²SCAN DFPT Γ-point phonons with their ground state (12 atoms, 3×3×3 k-mesh): 3.0 min on one H100 GPU.", "pydefect, finite-size charge corrections, 10 runs: 2 to 3 s each on 4 vCPUs (AMD EPYC), summing to 22 s.", "Its runs, timed or not, include those on the perfect crystal, and the semilocal search for the defect's structures."]}}